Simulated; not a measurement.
{"title": "Selective deposition: the packing of a layer of hexyne [3-hexyne] on bare Ru(0001)", "series": [{"series": "Selective deposition: a layer of hexyne [3-hexyne] on each surface", "what_changes": "the surface"}, {"series": "Selective deposition: a layer of each inhibitor on bare Ru(0001)", "what_changes": "the inhibitor"}], "layer": "a layer of C₆H₉ from hexyne, held by C–Ru bonds", "equation": "hexyne → C₆H₉* + ½ H₂", "notation": "A star marks what is bound to the surface.", "method": {"slab": "The slab was cut from the bulk crystal, with 4 atomic layers. The lowest 2 are held at the bulk's places. Its pattern was then repeated in a wider cell. For this record DFT relaxed all but the 50 held atoms of the slab's 100 (Ru₁₀₀), in a periodic cell of 13.49 by 13.49 Å at 120° (1.57 nm²) that is 25 Å high.", "dft": "Plane-wave PAW DFT, with a cutoff of 510 eV (around which the plane waves fade out), a 2×2 mesh of k-points shifted from Γ by 0.5 and 0.5 of a step, Gaussian smearing of 0.2 eV and a dipole correction. Each gas is one molecule in a box, at the same cutoff. Structures were converged on r²SCAN+rVV10's own forces, nearly always to 0.04 eV/Å, and to 0.1 unless a doubt says otherwise, by our optimiser, in which a learned potential only chooses the next point. Each energy is then a single point with a search for lower electronic states, magnetic ones included. The values in optB88-vdW, rev-vdW-DF2 and RPBE are such single points on r²SCAN+rVV10's structures, and not those methods' own minima or saddles. RPBE has no dispersion term, so can put a state that dispersion binds, as it does a large adsorbed molecule, far too high.", "form": "Its form is the product of a first reaction on the clean face: scission of one of its C–H bonds. Our rule on r²SCAN+rVV10's rates picked it as the likeliest to last, of the forms that were calculated. The hydrogen that it leaves on the face is taken to go as H₂, with no barrier calculated. The fragment may well go on to lose more, which this layer leaves out.", "search": "Molecules were added one at a time, from 597 starts in all, which the potential PET-MAD (PET-MAD-S 1.6, learned from r²SCAN without spin), with D3(BJ) added, relaxed and ranked. The molecules could change their sites, and evenly spaced starts were tried too. The best were also annealed from 450 K with a second learned potential. At each listed coverage DFT took a few steps from the best few of each search, and relaxed the lowest. A lower packing may exist."}, "known_errors": ["This method's transition states missed our check against measurements: r²SCAN+rVV10 put 18 of 19, mostly of small molecules on silicon and metals, lower against the gas than experiments do, and was off by 0.38 eV on average (76% of their mean size, or 3.7 decades in a rate at 250 °C), and rev-vdW-DF2 by 0.30 eV (59%). A second check judged r²SCAN+rVV10's mean errors by pass marks that we fixed beforehand. Its measurements are mostly of small molecules, and its desorptions mostly of weakly bound ones, near 200 K. The 55 free-energy barriers to desorption from metals were 22% off, mostly too high, which passes, but is no better than guessing one value for all (rev-vdW-DF2 was 30% off, mostly too low, and misses). Without Au and Ag r²SCAN+rVV10's error is 32%, which would miss. The 31 on bare oxides and graphite were 18% off, which passes (rev-vdW-DF2 was 29% off, and misses). The 20 prefactors of desorption were 1.5 decades off, mostly too high, which only just passes, but is no better than guessing one value for all. The 16 free-energy barriers to a first reaction on metals were 26% off, mostly too low, which misses (rev-vdW-DF2 was 26% off, mostly too low, and misses). The 14 free-energy barriers to a layer's decomposition on metals were 51% off, mostly too high, which misses, and is no better than guessing one value for all (rev-vdW-DF2 was 50% off, and misses). The worst was four times too high, in a perfect layer that left its fragments no free site, and 3 more layers gave no value. The 10 chances that a precursor reacts at a collision were 4.2 decades off, too high in 8, which misses, and is no better than guessing one value for all (rev-vdW-DF2 was 4.0 decades off, too high in 8, and misses). About half of those references are our estimates from the dose that saturates a face, whereas the calculation is for its best site. The 12 chances that H₂ or CH₄ reacts at a collision with a metal were 1.6 decades off, too high in 12, which passes (rev-vdW-DF2 was 1.0 decades off, too high in 10, and passes). The 43 full layers' densities were 27% off, which misses. On metals the outcome was right for 42 of 43 molecules that react on heating, and 18 of 27 that leave whole, which misses. Another 5 of its slowest cases hadn't ended. No rate was checked for a precursor of Mo, Ru or Hf, on a native oxide, or for any precursor on a layer.", "Of 30 random early layers that were searched again, twice as hard and from another seed, 28 (nine on conductors) were compared in r²SCAN+rVV10, as the other two had since been given another form. The full layer's count changed in 10 (36%), by one molecule in seven and by two in three, so its density is rough. At the same coverage the mean energy of adding moved by 0.05 eV on average (4% of its mean size), either way. The first molecule's moved by over 0.1 eV in five, and by 0.69 eV (32%) at most.", "Every molecule takes one form, that of the first on the clean face, and counts only if it lies about as close to the face as that. Later reactions, such as further bonds to the face or cross-links, are left out, as are the barriers to adding each molecule. The cell holds a whole number of molecules, so the density comes in steps of 0.63 per nm². A real layer has disorder and gaps that so small a cell can't show.", "Energies are electronic ones, extrapolated to no smearing, with no zero-point, thermal or entropy terms and no spin–orbit coupling. They hold for this slab and coverage, and the slab's size wasn't varied for this case.", "These are calculated steps on ideal slabs, and no forecast of whether or where a film grows, even where the methods agree. A rule that we built on such steps called 22 of 50 published cases of selective deposition rightly (44%), where always saying “no selectivity” gets 25."], "coverages": {"about": "An energy of adding is the equation's, for each molecule that was added since the row before, and is negative where that is favourable. Heights are those of each molecule's top atom above the clean face's four highest heavy atoms. The hidden share and the widest opening (a circle's diameter) are of the molecules' van der Waals spheres, seen from straight above. The spacing is the mean distance to the nearest molecule's foot. Charges are Bader's, for each molecule's largest fragment. All but the energies are r²SCAN+rVV10's.", "in_order": [{"molecules": 0, "per_nm2": 0.0, "dipole_e_Å": 0.04, "work_function_eV": 5.14}, {"molecules": 1, "per_nm2": 0.6, "energy_of_adding_eV": {"r²SCAN+rVV10": -3.16, "rev-vdW-DF2": -2.88, "optB88-vdW": -2.71, "RPBE": -1.29}, "bonds_to_the_face": {"C–Ru": {"for_each_molecule": 7.0, "mean_Å": 2.18}}, "heights_Å": [4.5], "spacing_Å": 13.5, "hidden_share": 0.22, "widest_opening_Å": 8.6, "charge_e": -0.67, "dipole_e_Å": 0.53, "work_function_eV": 4.58}, {"molecules": 2, "per_nm2": 1.3, "bonds_to_the_face": {"C–Ru": {"for_each_molecule": 7.0, "mean_Å": 2.17}}, "heights_Å": [4.5, 4.5], "spacing_Å": 7.1, "hidden_share": 0.44, "widest_opening_Å": 7.8, "charge_e": -0.71, "dipole_e_Å": 0.89, "work_function_eV": 4.16}, {"molecules": 3, "per_nm2": 1.9, "bonds_to_the_face": {"C–Ru": {"for_each_molecule": 7.0, "mean_Å": 2.17}}, "heights_Å": [4.4, 4.6, 4.7], "spacing_Å": 6.1, "hidden_share": 0.64, "widest_opening_Å": 5.1, "charge_e": -0.74, "dipole_e_Å": 1.17, "work_function_eV": 3.83}, {"molecules": 4, "per_nm2": 2.5, "bonds_to_the_face": {"C–Ru": {"for_each_molecule": 7.0, "mean_Å": 2.18}}, "heights_Å": [4.3, 4.5, 4.5, 4.6], "spacing_Å": 5.8, "hidden_share": 0.86, "widest_opening_Å": 1.6, "charge_e": -0.77, "dipole_e_Å": 1.39, "work_function_eV": 3.56}, {"molecules": 5, "per_nm2": 3.2, "is": "the full layer", "bonds_to_the_face": {"C–Ru": {"for_each_molecule": 6.4, "mean_Å": 2.18}}, "heights_Å": [4.2, 4.8, 5.0, 5.1, 5.1], "spacing_Å": 4.8, "hidden_share": 0.94, "widest_opening_Å": 0.9, "charge_e": -0.7, "dipole_e_Å": 1.54, "work_function_eV": 3.38}, {"molecules": 6, "per_nm2": 3.8, "is": "one more than the full layer", "bonds_to_the_face": {"C–Ru": {"for_each_molecule": 5.8, "mean_Å": 2.2}}, "heights_Å": [4.4, 4.9, 4.9, 5.0, 5.1, 5.2], "spacing_Å": 4.1, "hidden_share": 1.0, "widest_opening_Å": 0.2, "charge_e": -0.65, "dipole_e_Å": 1.62, "work_function_eV": 3.28}]}, "full_layer": {"criterion": "By our own criterion the layer is full once further molecules would each gain over 2.0 eV less than the first, on average. That is, roughly and within bounds of our own, how much more weakly a molecule could bind and still be taken up and stay at 200 °C.", "molecules": 5, "per_nm2": 3.2, "count_by_each_method_among_the_listed_coverages": {"r²SCAN+rVV10": 5, "rev-vdW-DF2": 5, "optB88-vdW": 5, "RPBE": 4}}, "values": [{"quantity": "the energy of adding the first molecule", "eV": {"r²SCAN+rVV10": -3.16, "rev-vdW-DF2": -2.88, "optB88-vdW": -2.71, "RPBE": -1.29}, "agreement": "The slab's 3 methods with dispersion agree on the sign, and span 0.45 eV, or 14% of r²SCAN+rVV10's value. RPBE, without dispersion, has the same sign as r²SCAN+rVV10."}, {"quantity": "the mean energy of adding a molecule, up to the full layer", "eV": {"r²SCAN+rVV10": -2.7, "rev-vdW-DF2": -2.43, "optB88-vdW": -2.32, "RPBE": -0.51}, "agreement": "The slab's 3 methods with dispersion agree on the sign, and span 0.38 eV, or 14% of r²SCAN+rVV10's value. RPBE, without dispersion, has the same sign as r²SCAN+rVV10."}], "notes": ["On a 3×3 mesh of k-points, r²SCAN+rVV10 moves the first molecule's energy by +0.05 eV (1%).", "On a 3×3 mesh of k-points, r²SCAN+rVV10 moves the full layer's mean energy by +0.04 eV (1%)."], "structure": {"about": "The full layer as r²SCAN+rVV10 relaxed it, in Å, without the hydrogens on carbon. The vacuum lies along +z.", "cell_in_the_plane": [[13.49, 0.0], [-6.74, 11.68]], "molecules": ["C 4.71 8.86 15.31; C 3.75 9.72 14.54; C 2.66 9.15 13.81; C 1.33 8.66 13.90; C 0.73 8.39 15.28; C -0.72 8.80 15.45", "C -5.29 10.32 15.22; C -4.08 9.78 14.49; C -4.12 8.52 13.79; C -3.95 7.12 13.92; C -3.76 6.48 15.28; C -4.59 7.10 16.40", "C 2.96 5.80 15.45; C 4.12 5.43 14.57; C 4.16 4.14 13.99; C 3.62 2.87 14.08; C 3.35 2.07 15.32; C 4.16 2.43 16.56", "C -0.71 4.24 15.33; C -0.32 3.03 14.52; C -1.32 2.33 13.78; C -2.56 1.67 13.86; C -3.13 1.36 15.22; C -2.10 0.85 16.22", "C 7.19 0.23 15.76; C 6.35 0.76 14.63; C 6.51 2.04 14.09; C 7.13 3.28 14.14; C 7.09 4.22 15.33; C 7.91 3.80 16.55"], "atoms_of_the_face_that_they_are_bonded_to": "Ru 12.16 0.72 12.37; Ru 9.48 0.82 12.36; Ru 6.79 0.73 12.39; Ru 10.75 3.19 12.35; Ru 8.09 3.14 12.35; Ru 5.42 3.10 12.70; Ru 2.70 3.07 12.31; Ru 0.03 3.14 12.37; Ru 9.48 5.51 12.36; Ru 4.03 5.50 12.38; Ru 8.01 7.75 12.39; Ru 2.65 7.72 12.34; Ru -0.01 7.78 12.34; Ru -2.63 7.76 12.34; Ru 4.06 10.10 12.40; Ru 1.32 10.15 12.35; Ru -4.03 10.14 12.36"}, "run_times": ["search for a layer's packing with the learned potential PET-MAD and D3(BJ), 7 runs (115 to 205 atoms): 279 to 1,403 s each on 32 vCPUs (AMD EPYC, Intel Xeon).", "r²SCAN+rVV10 relaxation, with the learned potential PET-MAD choosing the steps, 3 runs (100 to 160 atoms): 84 to 984 s each on 16 vCPUs (AMD EPYC).", "r²SCAN+rVV10 single point, with a search for lower electronic states, 9 runs (100 to 190 atoms): 1,199 to 2,550 s each on 16 vCPUs (AMD EPYC).", "anneals by molecular dynamics, and relaxations with a learned potential, and not DFT, 6 runs (115 to 190 atoms): 115 to 166 s each on one shared H100.", "r²SCAN+rVV10 start of a relaxation, with the learned potential PET-MAD choosing the steps, 30 runs (115 to 190 atoms): 162 to 660 s each on 16 vCPUs (AMD EPYC).", "r²SCAN+rVV10 relaxation of a molecule in the DFT code, with the learned potential PET-MAD choosing the steps, 2 runs (2 to 16 atoms): 13 to 45 s each on 8 vCPUs (AMD EPYC).", "r²SCAN+rVV10 single point of a molecule in the DFT code, with a search for lower electronic states, 2 runs (2 to 16 atoms): 14 to 49 s each on 8 vCPUs (AMD EPYC).", "search for a layer's weakest molecule with the learned potential PET-MAD and D3(BJ) (175 atoms): 82 s on 16 vCPUs (AMD EPYC).", "rev-vdW-DF2 single point, with a search for lower electronic states, 8 runs (100 to 190 atoms): 384 to 889 s each on 16 vCPUs (AMD EPYC).", "optB88-vdW single point, with a search for lower electronic states, 8 runs (100 to 190 atoms): 578 to 876 s each on 16 vCPUs (AMD EPYC).", "RPBE single point, with a search for lower electronic states, 8 runs (100 to 190 atoms): 387 to 869 s each on 16 vCPUs (AMD EPYC).", "rev-vdW-DF2 single point of a molecule in the DFT code, with a search for lower electronic states, 2 runs (2 to 16 atoms): 14 to 28 s each on 8 vCPUs (AMD EPYC).", "optB88-vdW single point of a molecule in the DFT code, with a search for lower electronic states, 2 runs (2 to 16 atoms): 14 to 27 s each on 8 vCPUs (AMD EPYC).", "RPBE single point of a molecule in the DFT code, with a search for lower electronic states, 2 runs (2 to 16 atoms): 7 to 15 s each on 8 vCPUs (AMD EPYC).", "r²SCAN+rVV10 single point, with a search for lower electronic states, 3 runs (100 to 175 atoms): 806 to 1,242 s each on 32 vCPUs (AMD EPYC, Intel Xeon)."]}